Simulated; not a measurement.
{"formula": "KAg2VCl6", "space_group": "R3", "property": "relaxed structure and formation energy", "method": {"name": "r²SCAN+U+rVV10 (U = 1 eV on V)", "program": "dft", "known_error": "On oxides and halides with a U in our tests, it missed measured formation enthalpies by 0.03 eV per atom and volumes by 2% on average. Its competing phases and elements may have used any of our builds. Put on one zero, their energies agreed within 0.13 meV per atom in nine of ten, but about one magnetic run in fifty ended in another state."}, "notes": ["DFT took every step of the relaxation. No distortion of lower symmetry was looked for, except any that an order of spins or orbitals brings, so the crystal may be unstable against one.", "The hull is built from a list of measured and predicted phases of these elements, in the same method. Most of those were relaxed by a learned potential and then loosely by DFT, which in a few left the potential's cell as it was.", "The energies of the metals with a U, and of O₂, F₂ and Cl₂, each have a shift that is fitted to measured formation enthalpies.", "A label such as Ag1 counts that element's sites, in the structure's order.", "The formation energy is relative to bcc K, fcc Ag, V's fitted energy and Cl₂'s fitted energy.", "Our list of phases has no other structure of this formula, so none was compared.", "In our tests on five chlorides and bromides, the gap in r²SCAN with a U was up to 1.5 eV too narrow.", "r²SCAN+U+rVV10 can choose the wrong magnetic order, or give one to a crystal that really has none."], "caution": "Some of these results are doubtful; see the notes after them.", "values": {"formation_energy_eV_per_atom": -1.261, "energy_above_hull_meV_per_atom": 49, "band_gap_eV": 1.01, "gap_is_direct": true, "least_direct_gap_eV": 1.01, "density_g_per_cm3": 3.51, "volume_Å3_per_atom": 24.51, "magnetic_order": "ferromagnetic", "kind_of_order_is_decided_in_this_method": false, "net_moment_μB_per_formula_unit": 2.0, "dimensions_of_bonding": 3, "is_polar": true, "nearest_neighbours_Å": {"V–Cl": 2.4, "Ag–Cl": 2.64, "K–Cl": 2.96}, "neighbours": {"K": "6 Cl (3 at 2.96 and 3 at 3.11 Å) [KCl₆ octahedron, angles 85 to 101°]", "Ag1": "6 Cl (3 at 2.64 and 3 at 2.88 Å) [AgCl₆ octahedron, angles 73 to 100°]", "Ag2": "6 Cl (3 at 2.64 and 3 at 2.93 Å) [AgCl₆ octahedron, uneven bonds, angles 69 to 104°]", "V": "6 Cl (3 at 2.40 and 3 at 2.41 Å) [VCl₆ octahedron]", "Cl1": "1 V at 2.41 Å, 2 Ag at 2.64 and 2.88 Å and 1 K at 3.11 Å", "Cl2": "1 V at 2.40 Å, 2 Ag at 2.64 and 2.93 Å and 1 K at 2.96 Å"}, "shortest_distances_of_other_pairs_Å": {"K–Ag": 3.49, "Ag–V": 3.66}, "lowest_mixture_of_other_formulas": [{"formula": "AgCl", "space_group": "Fm-3m", "share_of_atoms": 0.4, "formation_energy_eV_per_atom": -0.617, "structure_is_from": "the Materials Project"}, {"formula": "K3VCl6", "space_group": "P2_1/c", "share_of_atoms": 0.333, "formation_energy_eV_per_atom": -1.991, "structure_is_by_analogy": true}, {"formula": "VCl3", "space_group": "P-1", "share_of_atoms": 0.267, "formation_energy_eV_per_atom": -1.498, "structure_is_from": "the Materials Project"}], "energy_above_that_mixture_meV_per_atom": 49, "lower_form_from_a_second_start": {"space_group": "R-3", "cell": {"a": 6.651, "c": 20.782}, "sites": [["K", "3a", 0, 0, 0], ["Ag", "6c", 0, 0, 0.1816], ["V", "3b", 0, 0, 0.5], ["Cl", "18f", 0.0143, 0.3011, 0.567]]}}, "structure": {"cell": {"a": 6.83, "c": 18.2}, "sites": [["K", "3a", 0, 0, 0], ["Ag", "3a", 0, 0, 0.1917], ["Ag", "3a", 0, 0, 0.7138], ["V", "3a", 0, 0, 0.5125], ["Cl", "9b", 0.0019, 0.2958, 0.4401], ["Cl", "9b", 0.0699, 0.6971, 0.2586]], "relaxed_in": "r²SCAN+U+rVV10 (U = 1 eV on V)", "before_relaxation": {"source": "a calculated one from the Alexandria database", "space_group": "R3", "cell": {"a": 6.956, "c": 18.526}, "sites": [["K", "3a", 0, 0, 0], ["Ag", "3a", 0, 0, 0.2019], ["Ag", "3a", 0, 0, 0.7235], ["V", "3a", 0, 0, 0.5134], ["Cl", "9b", 0.0001, 0.29, 0.4413], ["Cl", "9b", 0.077, 0.6973, 0.2584]]}}, "notes_on_the_results": {"notes": ["A second start reached a lower form with another magnetic state, so the kind of order isn't decided.", "The lowest orders that were compared lie within 1 meV per magnetic atom of each other, so in this method the crystal would order only below about 10 K, if at all, unless other pairs of spins couple more strongly.", "Through its 6 Cl, Ag1 shares edges with 3 V, and corners with 6 Ag (Ag–Cl–Ag 118 to 140°). Through its 6 Cl, Ag2 shares a face with 1 V, and corners with 6 Ag (Ag–Cl–Ag 118 to 140°) and 3 V. Through its 6 Cl, V shares a face with 1 Ag, edges with 3 Ag, and corners with 3 Ag. That count leaves out K.", "Started from a learned potential's guess instead, DFT relaxes the crystal into another form, with space group R-3 and 26.53 Å³ per atom, which is 10 meV per atom lower, and which the energy above the hull doesn't count. That form is antiferromagnetic, with moments of up to 1.77 μB within atomic spheres.", "Neighbours in that form: K has 6 Cl at 3.09 Å [KCl₆ octahedron, angles 80 to 100°]. Ag has 6 Cl (3 at 2.66 and 3 at 2.85 Å) [AgCl₆ octahedron, angles 76 to 105°]. V has 6 Cl at 2.40 Å [VCl₆ octahedron]. Cl has 1 V at 2.40 Å, 2 Ag at 2.66 and 2.85 Å and 1 K at 3.09 Å. The shortest K–Ag distance is 3.77 Å, Ag–V 3.85 Å and Ag–Ag 3.89 Å.", "The other values and the later notes are of the crystal, and not of that form.", "The magnetic order is undecided, since the lowest states are too close to rank with confidence.", "The gap depends on the order: in r²SCAN+U+rVV10 and on the same k-points, another state, with opposed spins and no net moment, has a gap that is 0.08 eV wider.", "Occupations of the d shells' natural orbitals, out of 1 for each spin, with U = 1 eV on V: V, majority 0.99 × 2, 0.28 × 2, 0.13 and minority 0.23 × 2, 0.08, 0.07 × 2.", "The electrons with a U may settle in several states, and this is the lowest that a search found in this cell.", "The band gap is direct, at Γ. Both edges of the gap belong to the majority spin."]}, "run_times": {"relaxation_and_ground_state": ["The learned potential PET-OMat, first guess at the structure, which DFT may not use (10 atoms): 20 s on 4 vCPUs (AMD EPYC).", "r²SCAN+U+rVV10 single point, 10 runs (10 atoms): from 11 s (81 k-points, light settings) to 44 s (50 k-points, spin-polarised) on 4 vCPUs (Intel Xeon), summing to 3.7 min.", "r²SCAN+U+rVV10 single point, 16 runs (spin-polarised): from 4 s (10 atoms, 108 k-points, light settings) to 2.4 min (20 atoms, 100 k-points) on 16 vCPUs, summing to 6.5 min.", "r²SCAN+U+rVV10 search for the lowest filling of the orbitals, 4 runs (spin-polarised, light settings): from 26 s to 2.4 min (both of those: 10 atoms, 16 k-points) on 4 vCPUs (Intel Xeon), summing to 5.2 min.", "r²SCAN+U+rVV10 relaxation, 6 runs (spin-polarised): from 9 s (10 atoms, 50 k-points, 3 steps) to 95 s (20 atoms, 100 k-points, 2 steps) on 16 vCPUs (Intel Xeon), summing to 3.5 min.", "r²SCAN+U+rVV10 single point (10 atoms, 50 k-points, spin-polarised): 1.8 min on 4 vCPUs (Intel Xeon).", "r²SCAN+U+rVV10 single point with band energies, 2 runs (10 atoms, 200 k-points, spin-polarised): 22 s (bands at 40 k-points) and 26 s (bands at 18 k-points) on 16 vCPUs (Intel Xeon).", "Together these used 3.6 vCPU-hours."]}}